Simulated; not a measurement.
{"formula": "YScIr2", "space_group": "Fm-3m", "property": "plasma frequency and Fermi velocity", "method": {"name": "r²SCAN", "program": "The DFT code and BoltzTraP2 26.3.1", "known_error": "In our tests on 28 metals, its plasma frequencies missed the measured ones by 13% in the median and were mostly too high, most of all in the magnets Fe and FeSn, at 1.7 and 2.6 times the measured."}, "notes": ["BoltzTraP2 interpolated the bands from 1540 irreducible k-points. The sums over the Fermi surface are at 300 K, without spin–orbit coupling. The plasma frequency is Drude's, unscreened. All electrons are taken to have one mean free path λ, which isn't calculated. Correlations that make electrons heavier are left out."], "caution": "The crystal's structure or ground state is in some doubt; see the notes after the results.", "values": {"plasma_frequency_eV": 3.82, "rms_fermi_velocity_1e5_m_per_s": 5.33, "resistivity_times_mean_free_path_1e-16_ohm_m2": 19.9}, "structure": {"cell": {"a": 6.638}, "sites": [["Y", "4a", 0, 0, 0], ["Sc", "4b", 0.5, 0.5, 0.5], ["Ir", "8c", 0.25, 0.25, 0.25]], "relaxed_in": "r²SCAN", "starting_structure": "a calculated one from the Alexandria database"}, "ground_state": {"method": "r²SCAN", "program": "dft", "energy_above_hull_meV_per_atom": 61, "magnetic_order": "none"}, "notes_on_the_results": {"notes": ["On their own k-mesh, these sums have 0.36 states per eV and atom at the Fermi level.", "The remaining notes are on the crystal's structure and ground state.", "Another structure of this formula, one from Alexandria in space group P4/mmm, lies 33 meV per atom below the crystal."]}, "run_times": {"this_property": ["r²SCAN single point with band energies, 10 runs (4 atoms, 9×9×9 k-mesh): from 6 s (bands at 45 k-points) to 21 s (bands at 770 k-points) on 4 vCPUs (Intel Xeon), summing to 2.1 min.", "BoltzTraP2, band interpolation and Boltzmann transport, 5 runs (4 atoms, 4 bands): from 9 s (45 irreducible k-points) to 36 s (1,540 irreducible k-points) on 4 vCPUs, summing to 75 s.", "Together these used 13 vCPU-minutes."]}}